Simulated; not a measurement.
{"property": "formation energy and charge levels of a defect in a 2D semiconductor or insulator", "host": "monolayer ZrS₂ (1T)", "formula": "ZrS2", "defect": "W on a site of Zr beside a vacancy on a site of S", "symbol": "W_Zr–v_S", "series": ["Atoms on a site of Zr, beside a vacancy on a site of S, in monolayer ZrS₂, with what is put in changing", "Monolayers with W on the site of a cation beside a vacancy on the site of an anion, with the host changing"], "method": "Plane-wave PAW DFT in our DFT code, on a free-standing monolayer that repeats only in its plane, with no symmetry and no vibrations. r²SCAN+rVV10 made 67 rough relaxations in a cell of 36 sites at one k-point, from different sites, remade bonds, random moves and net spins, and from the lowest neutral shapes among 120 relaxations in a learned potential. The search had no starts from the learned potential PET-MAD. In 3,051 other cases its starts gave a neutral form over 0.1 eV (4% of a typical gap) below the other first starts' in 1.0%, and such a form of another defect in 2.4%. That test covered only neutral states. r²SCAN+rVV10 relaxed the lowest few at each charge in the main cell of 108 sites at Γ, and HSE06, which has no dispersion here, relaxed the lowest few of those, and each charge's shape at the next. r²SCAN+rVV10 also tried HSE06's lowest. rev-vdW-DF2 relaxed only r²SCAN+rVV10's lowest, or failing that HSE06's. Each of these three functionals has its own lattice, which is held. Forces were brought under 0.025 eV/Å. The charges from −2 to +2 were tried. The screened hybrid is a single point on HSE06's structure. It is r²SCAN with a share of exact exchange that follows the sheet's calculated screening, from 9% at short range to 100% at long range. Spin–orbit coupling is only in the values that name it, which are single points with any moment along the normal. Each listed charge's lowest state in the main cell was tested by our DFT code's search for lower electronic states. A charged cell is corrected to a lone defect by our own form of the dielectric-slab correction (after Komsa and others, Phys. Rev. X 4, 031044), with r²SCAN+rVV10's static polarisabilities and the far atoms' potentials.", "lab_check_and_known_error": "This kind missed its lab check for levels, sites and ionisation energies, and passed it for the type of doping. The levels were measured by tunnelling in Mo and W dichalcogenides on substrates, while these sheets are free, and are themselves uncertain by 0.1 to 0.35 eV. With spin–orbit shifts added, HSE06's one-electron levels missed 21 measured depths by 0.30 eV on average (14% of the gap, against a mark of 10%), mostly by being shallower, and ordered 87% of clearly different pairs rightly. Its charge transition levels missed 12 by 0.29 eV (15%), the screened hybrid's by 0.27 (14%), and both ordered only 55% rightly. HSE06 had the measured type of doping in 24 of 26 cases, and the site, shape or spin in 10 of 14, some of them measured on thicker crystals, and two hosts' ionisation energies missed by 3% on average. Before doubtful measurements were set aside those were 25 of 29, 10 of 15 and, for three hosts, 6%. No formation energy was checked against a measurement. In r²SCAN+rVV10, and mostly in Mo and W dichalcogenides, a cell about twice as large moved formation energies and levels by 0.02 eV on average (under 1% of the mean energy or gap), though a shallow carrier's can move by 0.2. In that functional VASP repeated 49 formation energies to 0.02 eV on average (0.7% of their mean size), and 99 levels to under 0.01 eV (0.3% of the gap). In 59 cases from across this kind, a search with three times the starts found an HSE06 state that was over 0.1 eV lower (4% of a typical gap) at 10 of 195 charges, by up to 0.85 eV, though at none in a Mo or W dichalcogenide.", "definitions": "A defect counts as named while its guests stay near their sites and no other atom leaves its own by most of a bond. Other defects of the same atoms, such as swaps, weren't searched in full. Charge transition levels are thermodynamic, between the lowest shapes and spins found at each charge, and include the weakly screened energy of charging a sheet in vacuum. Of the band gaps, only the screened hybrid's and G₀W₀'s have that energy too, so a level just beyond another method's edge (a negative depth) can be inside a free sheet's gap. The screened hybrid's depths can be a few tenths of an eV too large, as its gap is mostly wider than G₀W₀'s and lacks spin–orbit coupling. A substrate or a dielectric would narrow the gap, and make donors and acceptors shallower. A carrier spreads over the cell if its mean weight on the outer half of the atoms is over 60% of that on all. A charge that is only such a carrier isn't counted, and a method that doesn't hold a charge has no value for its levels. A defect that is positive at mid-gap acts as a donor, and one that is negative as an acceptor, while a neutral one may still be a deep trap. There two charges are given where a level lies within 0.1 eV, and a neutral defect's spread carrier counts as given up. The screening length is 2π times the in-plane polarisability. One-electron levels are Kohn–Sham eigenvalues above that method's valence band, aligned by the far atoms with no charge correction. They're among the ten bands on either side of the last filled one, less those that spread over the cell. Without spin or spin–orbit coupling each holds two electrons. HSE06's solid reservoirs have r²SCAN+rVV10's cells, which are scaled to its own minimum unless they hold layers, chains or molecules. In a limit that is rich in one of the host's elements, the monolayer sets the other's, and no further compound is considered. A method in which the monolayer is unstable against its elements has no such limits. Heights count from the bent sheet, and nearest atoms are in Å from the defect's middle, with z along the normal. Moments are Hirshfeld's. A small v is a vacancy.", "notes": ["W_Zr–v_S(-2) fits the model of its charge poorly, so its correction is less sure.", "The charge +3 wasn't tried, and may be stable too.", "In HSE06 the charge -1 is stable over less than 0.15 eV, which is within the method's error.", "In the screened hybrid the charge -2 is stable over less than 0.15 eV, which is within the method's error."], "host_values": {"lattice_constants_Å": {"HSE06": [3.678], "r²SCAN+rVV10": [3.678], "rev-vdW-DF2": [3.664]}, "bonds_in_HSE06_Å": {"Zr–S": [2.56]}, "band_gap_eV": {"HSE06": 2.05, "screened hybrid": 2.86, "r²SCAN+rVV10": 1.54, "rev-vdW-DF2": 1.14, "r²SCAN+rVV10 with spin–orbit coupling": 1.49, "G₀W₀ from r²SCAN, on HSE06's structure": 2.77}, "valence_band_from_the_vacuum_eV": {"HSE06": -7.11, "screened hybrid": -7.51, "r²SCAN+rVV10": -6.8, "rev-vdW-DF2": -6.59, "r²SCAN+rVV10 with spin–orbit coupling": -6.76}, "static_screening_length_in_r²SCAN+rVV10_Å": 122.3, "carriers_trapped_by_the_perfect_sheet": {"about": "In the same cells and methods, the sheet with no defect was searched for a pair of holes or of electrons that traps itself, from joined atoms and broken bonds, and in HSE06 for a single carrier, from a few distortions. A positive depth means that they are lower trapped than in the band, and a negative one that the state is metastable. No barrier to trapping was calculated, and none of this was checked against a measurement.", "states": [{"carriers": "two holes", "structure_in_HSE06": "Of the host's atoms, these have drawn together: S–S from 3.68 to 2.08 Å. Of the host's atoms, these have drawn apart: S–Zr from 2.56 to 3.67 Å (×2). The sheet bends by 0.3 Å across the cell.", "transition": "(+2/0)", "above_the_valence_band_eV": {"HSE06": -0.04, "screened hybrid": 0.24, "r²SCAN+rVV10": -0.44}}]}, "formation_energy_eV_per_formula_unit": {"HSE06": -5.29, "r²SCAN+rVV10": -5.19, "rev-vdW-DF2": -4.7}}, "formation_energy_when_neutral_eV": {"caution": "Some of these results are doubtful; see the notes after them.", "from bcc W, hcp Zr and α-S": {"HSE06": 7.04, "r²SCAN+rVV10": 7.23, "rev-vdW-DF2": 6.48}, "on the two limits": "They are lower bounds, since a guest's own compounds with the host's elements may form first, which can raise them by several eV.", "Zr-rich, with W from bcc W": {"HSE06": 4.39, "r²SCAN+rVV10": 4.63, "rev-vdW-DF2": 4.13}, "S-rich, with W from bcc W": {"HSE06": 1.74, "r²SCAN+rVV10": 2.04, "rev-vdW-DF2": 1.78}, "notes_on_the_results": {"caution": ["The defect overlaps its images, so this value depends on the cell's size. In r²SCAN+rVV10 it moves by +0.13 eV from Γ to the zone's boundary."]}}, "energy_to_part_it_into_its_two_neutral_defects_eV": {"HSE06": 0.87, "r²SCAN+rVV10": 0.63, "rev-vdW-DF2": 0.5}, "charge_with_the_Fermi_level_at_mid_gap": {"HSE06": "+2 or +1", "screened hybrid": "+1", "r²SCAN+rVV10": "+1", "rev-vdW-DF2": "+1"}, "charges_stable_within_the_gap": {"HSE06": [2, 1, 0, -1], "screened hybrid": [2, 1, 0, -1, -2]}, "charge_transition_levels": [{"transition": "(+2/+1)", "from_the_vacuum_eV": {"HSE06": -6.17, "screened hybrid": -6.21, "r²SCAN+rVV10": -6.16, "rev-vdW-DF2": -6.18, "r²SCAN+rVV10 with spin–orbit coupling": -6.16}, "above_the_valence_band_eV": {"HSE06": 0.94, "screened hybrid": 1.3, "r²SCAN+rVV10": 0.64, "rev-vdW-DF2": 0.41, "r²SCAN+rVV10 with spin–orbit coupling": 0.6}, "below_the_conduction_band_eV": {"HSE06": 1.12, "screened hybrid": 1.56, "r²SCAN+rVV10": 0.9, "rev-vdW-DF2": 0.73, "r²SCAN+rVV10 with spin–orbit coupling": 0.9}}, {"transition": "(+1/0)", "from_the_vacuum_eV": {"HSE06": -5.43, "screened hybrid": -5.46, "r²SCAN+rVV10": -5.51, "rev-vdW-DF2": -5.74, "r²SCAN+rVV10 with spin–orbit coupling": -5.51}, "above_the_valence_band_eV": {"HSE06": 1.67, "screened hybrid": 2.05, "r²SCAN+rVV10": 1.29, "rev-vdW-DF2": 0.85, "r²SCAN+rVV10 with spin–orbit coupling": 1.25}, "below_the_conduction_band_eV": {"HSE06": 0.38, "screened hybrid": 0.81, "r²SCAN+rVV10": 0.25, "rev-vdW-DF2": 0.29, "r²SCAN+rVV10 with spin–orbit coupling": 0.25}}, {"transition": "(0/-1)", "from_the_vacuum_eV": {"HSE06": -5.13, "screened hybrid": -5.15, "r²SCAN+rVV10": -5.16, "rev-vdW-DF2": -5.39, "r²SCAN+rVV10 with spin–orbit coupling": -5.16}, "above_the_valence_band_eV": {"HSE06": 1.98, "screened hybrid": 2.35, "r²SCAN+rVV10": 1.64, "rev-vdW-DF2": 1.21, "r²SCAN+rVV10 with spin–orbit coupling": 1.6}, "below_the_conduction_band_eV": {"HSE06": 0.07, "screened hybrid": 0.5, "r²SCAN+rVV10": -0.1, "rev-vdW-DF2": -0.07, "r²SCAN+rVV10 with spin–orbit coupling": -0.1}}, {"transition": "(-1/-2)", "from_the_vacuum_eV": {"HSE06": -4.63, "screened hybrid": -4.65, "r²SCAN+rVV10": -4.74, "rev-vdW-DF2": -4.98, "r²SCAN+rVV10 with spin–orbit coupling": -4.75}, "above_the_valence_band_eV": {"HSE06": 2.48, "screened hybrid": 2.85, "r²SCAN+rVV10": 2.06, "rev-vdW-DF2": 1.61, "r²SCAN+rVV10 with spin–orbit coupling": 2.01}, "below_the_conduction_band_eV": {"HSE06": -0.42, "screened hybrid": 0.0, "r²SCAN+rVV10": -0.52, "rev-vdW-DF2": -0.47, "r²SCAN+rVV10 with spin–orbit coupling": -0.52}}], "agreement_of_the_methods": "HSE06, r²SCAN+rVV10 and rev-vdW-DF2 agree on the sign of the formation energy from the elements, and span 0.75 eV, or 10% of the largest. HSE06, screened hybrid, r²SCAN+rVV10 and rev-vdW-DF2 agree on its charge at mid-gap, though a level lies close to there. From the vacuum, the 4 functionals' (+2/+1) levels span 0.05 eV, or 2% of HSE06's gap. From the vacuum, the 4 functionals' (+1/0) levels span 0.31 eV, or 15% of HSE06's gap. From the vacuum, the 4 functionals' (0/-1) levels span 0.26 eV, or 13% of HSE06's gap. From the vacuum, the 4 functionals' (-1/-2) levels span 0.35 eV, or 17% of HSE06's gap.", "states": [{"charge": 2, "method": "HSE06", "net_spin_μB": 2, "structure": "One W lies 0.28 Å along the normal and 0.46 Å sideways from a site of Zr, with 5 S at 2.24, 2.36, 2.40, 2.44 and 2.46 Å and 4 Zr at 3.30, 3.47, 3.67 and 3.69 Å. A site of S is empty, and around it Zr–Zr is 4.17 Å, against 3.68 Å in the perfect sheet. The two sites are 2.56 Å apart. The sheet bends by 0.2 Å across the cell.", "largest_moments_μB": ["W 1.21", "Zr 0.17", "S 0.10", "S 0.09", "S 0.06", "S 0.05"], "Bader_charges_e": ["W +1.64"], "one_electron_levels_in_the_gap_eV": {"HSE06": ["0.65: up, filled, 47% on W, 43% on S, 11% on Zr", "0.83: up, filled, 45% on S, 34% on W, 21% on Zr", "1.92: up, empty, 41% on S, 39% on Zr, 20% on W"], "r²SCAN+rVV10 with spin–orbit coupling": ["0.73: filled", "0.83: filled", "1.32: empty"]}, "charge_correction_eV": 1.77, "nearest_atoms": ["W 0.00 -1.29 -0.37", "S 0.01 -3.13 -1.65", "S 1.63 -1.79 1.25", "S -1.62 0.19 -1.34", "S -1.67 -1.87 1.31", "S 1.64 0.15 -1.49", "Zr -2.09 2.50 -0.38", "Zr 2.08 2.47 -0.51", "Zr -1.84 -4.01 -0.01", "Zr 1.92 -4.14 0.06", "S 3.55 1.34 1.19", "S 1.83 4.33 1.15", "S -3.56 1.37 1.31", "S -1.81 4.37 1.23", "Zr 3.64 -0.84 -0.18", "Zr -3.65 -0.85 -0.01", "S -0.03 3.36 -1.60"]}, {"charge": 1, "method": "HSE06", "net_spin_μB": 3, "structure": "One W lies 0.20 Å along the normal and 0.45 Å sideways from a site of Zr, with 5 S at 2.31, 2.43 (×2) and 2.46 (×2) Å and 4 Zr at 3.28 (×2) and 3.62 (×2) Å. A site of S is empty, and around it Zr–Zr is 4.18 Å, against 3.68 Å in the perfect sheet. The two sites are 2.57 Å apart. The sheet bends by 0.2 Å across the cell.", "largest_moments_μB": ["W 1.66", "Zr 0.20", "Zr 0.19", "S 0.17", "S 0.11", "S 0.11", "Zr 0.06"], "Bader_charges_e": ["W +1.50"], "one_electron_levels_in_the_gap_eV": {"HSE06": ["0.76: up, filled, 44% on W, 42% on S, 14% on Zr", "0.84 (×2): up, filled, 43% on S, 34% on W, 22% on Zr"], "r²SCAN+rVV10 with spin–orbit coupling": ["0.75: filled", "0.84 (×2): filled"]}, "charge_correction_eV": 0.46, "nearest_atoms": ["W 0.00 -1.29 -0.28", "S 0.00 -3.15 -1.65", "S 1.64 0.16 -1.39", "S -1.64 0.16 -1.39", "S 1.70 -1.88 1.35", "S -1.70 -1.88 1.36", "Zr -2.09 2.47 -0.43", "Zr 2.09 2.48 -0.43", "Zr -1.81 -4.01 -0.02", "Zr 1.81 -4.01 -0.02", "S 3.56 1.37 1.27", "S -3.56 1.36 1.27", "S -1.82 4.35 1.21", "S 1.82 4.35 1.20", "Zr -3.59 -0.86 -0.05", "Zr 3.59 -0.86 -0.05", "S 0.00 3.35 -1.59"], "next_states_found": [{"higher_by_eV": {"HSE06": 0.29}, "net_spin_μB": 1, "structure": "One W lies 0.21 Å along the normal and 0.49 Å sideways from a site of Zr, with 5 S at 2.28, 2.40, 2.42 and 2.45 (×2) Å and 4 Zr at 3.26 (×2) and 3.62 (×2) Å. A site of S is empty, and around it Zr–Zr is 4.17 Å, against 3.68 Å in the perfect sheet. The two sites are 2.57 Å apart. The sheet bends by 0.2 Å across the cell."}]}, {"charge": 0, "method": "HSE06", "net_spin_μB": 2, "structure": "One W lies 0.13 Å along the normal and 0.55 Å sideways from a site of Zr, with 5 S at 2.33, 2.42 (×2) and 2.48 (×2) Å and 4 Zr at 3.10 (×2) and 3.56 (×2) Å. Around a taken site of Zr, S–S has closed from 3.68 to 3.21 Å. A site of S is empty, and around it Zr–Zr is 4.16 Å, against 3.68 Å in the perfect sheet. The two sites are 2.56 Å apart. The sheet bends by 0.2 Å across the cell.", "largest_moments_μB": ["W 1.20", "Zr 0.12", "Zr 0.12", "S 0.10", "S 0.08", "S 0.08"], "Bader_charges_e": ["W +1.35"], "one_electron_levels_in_the_gap_eV": {"HSE06": ["0.81: up, filled, 42% on S, 34% on W, 24% on Zr", "0.87: up, filled, 39% on S, 38% on W, 22% on Zr", "0.95: up, filled, 41% on S, 35% on W, 24% on Zr", "1.39: down, filled, 38% on S, 38% on Zr, 24% on W"], "r²SCAN+rVV10 with spin–orbit coupling": ["0.77: filled", "0.84: filled", "0.91: filled", "1.24: filled"]}, "nearest_atoms": ["W 0.00 -1.33 -0.18", "S 1.60 0.17 -1.32", "S -1.60 0.17 -1.33", "S 0.00 -3.07 -1.74", "S 1.72 -1.85 1.44", "S -1.72 -1.86 1.44", "Zr 2.08 2.50 -0.42", "Zr -2.08 2.50 -0.42", "Zr -1.71 -3.91 -0.04", "Zr 1.71 -3.91 -0.04", "Zr -3.52 -0.83 0.00", "Zr 3.53 -0.83 0.00", "S 3.56 1.42 1.29", "S -3.55 1.42 1.29", "S 1.82 4.39 1.20", "S -1.82 4.39 1.20", "S 0.00 3.39 -1.59"], "next_states_found": [{"higher_by_eV": {"HSE06": 0.17}, "net_spin_μB": 0, "structure": "One W lies 0.18 Å along the normal and 0.61 Å sideways from a site of Zr, with 5 S at 2.29, 2.37, 2.41, 2.43 and 2.63 Å and 4 Zr at 2.87, 3.23, 3.40 and 3.82 Å. Around a taken site of Zr, S–S has closed from 3.68 to 3.19 Å. A site of S is empty, and around it Zr–Zr is 4.15 Å, against 3.68 Å in the perfect sheet. The two sites are 2.56 Å apart. The sheet bends by 0.2 Å across the cell."}, {"higher_by_eV": {"HSE06": 0.17}, "net_spin_μB": 4, "structure": "One W lies 0.20 Å along the normal and 0.44 Å sideways from a site of Zr, with 5 S at 2.31, 2.43 (×2) and 2.45 (×2) Å and 4 Zr at 3.29 (×2) and 3.63 (×2) Å. A site of S is empty, and around it Zr–Zr is 4.18 Å, against 3.68 Å in the perfect sheet. The two sites are 2.56 Å apart. The sheet bends by 0.2 Å across the cell."}]}, {"charge": -1, "method": "HSE06", "net_spin_μB": 1, "structure": "One W lies 0.09 Å along the normal and 0.62 Å sideways from a site of Zr, with 5 S at 2.35, 2.41, 2.43 (×2) and 2.61 Å and 4 Zr at 2.87, 3.13, 3.30 and 3.70 Å. Around a taken site of Zr, S–S has closed from 3.68 to 3.17 Å. A site of S is empty, and around it Zr–Zr is 4.15 Å, against 3.68 Å in the perfect sheet. The two sites are 2.56 Å apart. The sheet bends by 0.2 Å across the cell.", "largest_moments_μB": ["W 0.61", "Zr 0.14", "S 0.07"], "Bader_charges_e": ["W +1.18"], "one_electron_levels_in_the_gap_eV": {"HSE06": ["1.06: up, filled, 35% on S, 35% on W, 30% on Zr", "1.11: up, filled, 38% on S, 32% on Zr, 30% on W", "1.18: up, filled, 39% on S, 37% on W, 24% on Zr", "1.21: down, filled, 34% on Zr, 33% on S, 33% on W", "1.37: down, filled, 38% on S, 37% on Zr, 25% on W"], "r²SCAN+rVV10 with spin–orbit coupling": ["0.94: filled", "1.01: filled", "1.04: filled", "1.14: filled", "1.23: filled"]}, "charge_correction_eV": 0.41, "nearest_atoms": ["W -0.08 -1.36 -0.14", "S 1.67 0.19 -1.32", "S -1.51 0.21 -1.32", "S 0.13 -3.06 -1.76", "S -1.68 -1.86 1.58", "S 1.73 -1.83 1.42", "Zr -1.61 -3.78 -0.08", "Zr -2.00 2.51 -0.41", "Zr 2.15 2.50 -0.46", "Zr 1.77 -3.89 -0.05", "Zr -3.34 -0.84 0.04", "Zr 3.57 -0.80 -0.01", "S -3.47 1.45 1.30", "S 3.63 1.46 1.28", "S 1.91 4.41 1.18", "S -1.74 4.42 1.21", "S 0.07 3.43 -1.60"]}, {"charge": -2, "method": "HSE06", "net_spin_μB": 0, "structure": "One W lies 0.08 Å along the normal and 0.64 Å sideways from a site of Zr, with 5 S at 2.36, 2.42 (×2) and 2.52 (×2) Å and 4 Zr at 2.93 (×2) and 3.42 (×2) Å. Around a taken site of Zr, S–S has closed from 3.68 to 3.11 Å. A site of S is empty, and around it Zr–Zr is 4.14 Å, against 3.68 Å in the perfect sheet. The two sites are 2.56 Å apart. The sheet bends by 0.2 Å across the cell.", "Bader_charges_e": ["W +1.07"], "one_electron_levels_in_the_gap_eV": {"HSE06": ["1.25: filled, 37% on Zr, 36% on S, 27% on W", "1.40: filled, 34% on S, 33% on W, 33% on Zr", "1.53: filled, 37% on S, 33% on Zr, 30% on W"], "r²SCAN+rVV10 with spin–orbit coupling": ["1.06 (×2): filled", "1.22 (×2): filled", "1.34 (×2): filled"]}, "charge_correction_eV": 1.72, "nearest_atoms": ["W 0.00 -1.38 -0.11", "S 1.55 0.20 -1.31", "S -1.56 0.20 -1.31", "S 0.00 -3.06 -1.78", "S -1.68 -1.84 1.57", "S 1.67 -1.84 1.57", "Zr 1.67 -3.79 -0.08", "Zr -1.67 -3.79 -0.08", "Zr -2.07 2.49 -0.45", "Zr 2.07 2.49 -0.45", "Zr 3.37 -0.83 0.07", "Zr -3.37 -0.83 0.06", "S -3.53 1.48 1.30", "S 3.54 1.48 1.30", "S -1.82 4.42 1.17", "S 1.82 4.42 1.17", "S 0.00 3.46 -1.63"]}], "lowest_neutral_shapes_of_the_search": [{"method": "r²SCAN+rVV10, roughly, in the small cell", "above_the_lowest_eV": 0.0, "net_spin_μB": 2, "structure": "One W lies 0.12 Å along the normal and 0.55 Å sideways from a site of Zr, with 5 S at 2.32, 2.41, 2.43 and 2.47 (×2) Å and 4 Zr at 3.10, 3.12, 3.56 and 3.64 Å. Around a taken site of Zr, S–S has closed from 3.68 to 3.21 Å. A site of S is empty, and around it Zr–Zr is 4.16 Å, against 3.68 Å in the perfect sheet. The two sites are 2.57 Å apart."}, {"method": "r²SCAN+rVV10, roughly, in the small cell", "above_the_lowest_eV": 2.11, "net_spin_μB": 0, "structure": "One S lies 0.02 Å beyond the sheet's outer plane of atoms, in a hollow, with 2 Zr at 2.43 and 2.57 Å and 1 W at 2.57 Å. One S lies 0.22 Å beyond the sheet's outer plane of atoms, bridging two atoms, with 1 W at 2.34 Å and 2 Zr at 2.60 and 2.88 Å. One W lies 0.45 Å sideways from a site of Zr, with 6 S at 2.34, 2.45, 2.50 (×2) and 2.57 (×2) Å and 5 Zr at 3.00, 3.27, 3.43, 3.75 and 3.89 Å. A site of S is empty, and around it Zr–Zr is 3.67 Å, against 3.68 Å in the perfect sheet. A site of S is empty, and around it Zr–Zr is 3.56, 4.06 and 4.23 Å, against 3.68 Å in the perfect sheet. A site of S is empty, and around it Zr–Zr is 4.15 Å, against 3.68 Å in the perfect sheet. Of the host's atoms, these have drawn together: Zr–Zr from 3.68 to 3.26 Å."}], "run_times": ["r²SCAN+rVV10 single point in our DFT code (36 atoms): 11 s on 4 vCPUs (AMD EPYC).", "r²SCAN+rVV10 rough relaxations of the search, up to eight in turn, in our DFT code, 18 runs (35 atoms): 46 to 854 s each on 4 vCPUs (AMD EPYC 9755).", "relaxations with a learned potential, and not DFT (35 atoms): 12 s on one shared H100.", "r²SCAN+rVV10 single point in our DFT code, 7 runs (107 to 108 atoms): 29 to 163 s each on 16 vCPUs (AMD EPYC, AMD EPYC 9755).", "r²SCAN+rVV10 relaxation in our DFT code, 10 runs (107 atoms): 150 to 612 s each on 16 vCPUs (AMD EPYC 9755, Intel Xeon 6975P-C, Intel Xeon Platinum 8488C).", "HSE06 single point in our DFT code (108 atoms): 15 s on one H200.", "HSE06 relaxation in our DFT code, 16 runs (107 atoms): 14 to 38 s each on one H100.", "HSE06 search for a lower electronic state in our DFT code, 6 runs (107 atoms): 27 to 106 s each on one H100.", "r²SCAN+rVV10 search for a lower electronic state in our DFT code, 6 runs (107 atoms): 336 to 2,403 s each on 16 vCPUs (AMD EPYC 9755).", "screened hybrid single point in our DFT code (108 atoms): 24 s on one H100.", "screened hybrid single point with a search for a lower electronic state in our DFT code, 5 runs (107 atoms): 41 to 93 s each on one H100.", "rev-vdW-DF2 single point in our DFT code (108 atoms): 21 s on 16 vCPUs (AMD EPYC).", "rev-vdW-DF2 relaxation with a search for a lower electronic state in our DFT code, 5 runs (107 atoms): 154 to 362 s each on 16 vCPUs (AMD EPYC 9755).", "r²SCAN+rVV10 spin–orbit single point in our DFT code (108 atoms): 16 s on one H200.", "r²SCAN+rVV10 spin–orbit single point with a search for a lower electronic state in our DFT code, 5 runs (107 atoms): 18 to 41 s each on one H100."]}